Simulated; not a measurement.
{"formula": "Cs2Cu3CoF12", "space_group": "P1", "property": "relaxed structure and formation energy", "method": {"name": "r²SCAN+U (U = 3 eV on Cu and 2.3 eV on Co)", "program": "dft", "known_error": "On oxides, oxysalts and halides of mono- and divalent Cu in our tests, each left out of the fit of its elements' energies, it missed measured formation enthalpies by 0.02 eV per atom on average. Its competing phases and elements may have used any of our builds. Put on one zero, their energies agreed within 0.13 meV per atom in nine of ten, but about one magnetic run in fifty ended in another state."}, "notes": ["A learned potential took the relaxation's first steps, and DFT finished it. No distortion of lower symmetry was looked for, except any that an order of spins or orbitals brings, so the crystal may be unstable against one.", "The hull is built from a list of measured and predicted phases of these elements, in the same method. Most of those were relaxed by a learned potential and then loosely by DFT, which in a few left the potential's cell as it was.", "The energies of the metals with a U, and of O₂, F₂ and Cl₂, each have a shift that is fitted to measured formation enthalpies.", "In our tests on fluorides of Cr and Co, the method favoured the metal's higher valence by about 0.2 eV per metal atom, which bears on the energy above the hull.", "A label such as Cs1 counts that element's sites, in the structure's order.", "The crystal's structure is within 0.1 Å of space group P-1.", "The formation energy is relative to bcc Cs, Cu's fitted energy, Co's fitted energy and F₂'s fitted energy.", "Its gap is called direct or indirect in the zone of the magnetic cell, which is twice as large as the crystal's primitive cell and folds its bands.", "In our tests on five chlorides and bromides, the gap in r²SCAN with a U was up to 1.5 eV too narrow. We have tested no fluoride, whose gap may be several eV too narrow.", "r²SCAN+U can choose the wrong magnetic order, or give one to a crystal that really has none.", "Where Cu is beyond divalent, the gap and the moments can be false: r²SCAN with a U gave both to LaCuO₃, whose films are paramagnetic metals (Wang et al., arXiv:2504.07369, 2025).", "With a U, an order of the d orbitals can distort a crystal far more than it really does."], "caution": "Some of these results are doubtful; see the notes after them.", "values": {"formation_energy_eV_per_atom": -2.217, "band_gap_eV": 0.9, "gap_is_direct": true, "least_direct_gap_eV": 0.9, "density_g_per_cm3": 4.55, "volume_Å3_per_atom": 15.09, "magnetic_order": "antiferromagnetic", "kind_of_order_is_decided_in_this_method": true, "net_moment_μB_per_formula_unit": 0.0, "dimensions_of_bonding": 3, "is_polar": false, "nearest_neighbours_Å": {"Co–F": 1.83, "Cu–F": 1.87, "Cs–F": 2.99}, "neighbours": {"Cs1": "17 F at 2.99 to 3.79 Å [1 more F at 3.86 Å]", "Cs2": "18 F at 3.00 to 3.84 Å", "Cu1 and Cu2": "6 F at 1.89 to 2.18 Å [CuF₆ octahedron, uneven bonds, angles 83 to 97°]", "Cu3": "6 F at 1.87 to 1.91 Å [CuF₆ octahedron]", "Co": "6 F (2 at 1.83 and 4 at 1.96 Å) [CoF₆ octahedron, angles 86 to 95°]", "F1 and F4": "1 Co at 1.83 Å, 1 Cu at 2.17 to 2.18 Å (Co–F–Cu 131°) and 1 Cs at 3.03 Å", "F2, F3, F7 and F10": "1 Cu at 1.91 to 1.92 Å, 1 Co at 1.96 Å (Cu–F–Co 139 to 143°) and 2 Cs at 3.23 to 3.57 Å", "F5, F8, F9 and F12": "2 Cu at 1.87 to 2.10 Å (136 to 139° apart) and 2 Cs (1 at 2.99 to 3.19 and 1 at 3.54 to 3.60 Å)", "F6 and F11": "2 Cu at 1.89 to 1.97 Å (135 to 136° apart) and 1 Cs at 3.15 to 3.16 Å"}, "shortest_distances_of_other_pairs_Å": {"Cu–Cu": 3.56, "Cu–Co": 3.62}}, "structure": {"cell": {"a": 7.133, "b": 7.236, "c": 7.245, "alpha": 91.53, "beta": 118.93, "gamma": 118.38}, "sites": [["Cs", "1a", 0, 0, 0], ["Cs", "1a", 0.4902, 0.2357, 0.7321], ["Cu", "1a", 0.2438, 0.6175, 0.3646], ["Cu", "1a", 0.7429, 0.618, 0.3646], ["Cu", "1a", 0.7438, 0.1171, 0.365], ["Co", "1a", 0.2434, 0.6174, 0.8643], ["F", "1a", 0.0211, 0.7017, 0.7199], ["F", "1a", 0.1139, 0.5408, 0.054], ["F", "1a", 0.374, 0.6943, 0.6757], ["F", "1a", 0.4665, 0.5335, 0.0101], ["F", "1a", 0.4922, 0.9552, 0.4222], ["F", "1a", 0.4985, 0.5441, 0.4341], ["F", "1a", 0.5131, 0.9285, 0.0601], ["F", "1a", 0.6148, 0.299, 0.2819], ["F", "1a", 0.8784, 0.9388, 0.4525], ["F", "1a", 0.9747, 0.3061, 0.6702], ["F", "1a", 0.9879, 0.6881, 0.2969], ["F", "1a", 0.9943, 0.2795, 0.3066]], "relaxed_in": "r²SCAN+U (U = 3 eV on Cu and 2.3 eV on Co)", "before_relaxation": {"source": "a calculated one from the Alexandria database", "space_group": "R-3m", "cell": {"a": 7.333, "c": 18.029}, "sites": [["Cs", "6c", 0, 0, 0.3771], ["Cu", "9d", 0.5, 0, 0.5], ["Co", "3a", 0, 0, 0], ["F", "18h", 0.1292, 0.8708, 0.9423], ["F", "18h", 0.1297, 0.8703, 0.189]]}}, "notes_on_the_results": {"notes": ["The crystal's relaxation began in space group R-3m with 18 atoms in the primitive cell, and didn't keep that symmetry.", "Through its 6 F, each Cu shares corners with 4 Cu (Cu–F–Cu 135 to 139°) and 2 Co. Through its 6 F, Co shares corners with 6 Cu. That count leaves out Cs.", "Another structure of this formula, one from Alexandria in space group C2/m, lies 12 meV per atom above the crystal.", "Occupations of the d shells' natural orbitals, out of 1 for each spin, with U = 2.3 eV on Co and 3 eV on Cu: Cu3, majority 0.99 × 5 and minority 0.99 × 3, 0.49, 0.38; Cu2, majority 1.00 × 2, 0.99 × 2, 0.98 and minority 1.00 × 2, 0.99, 0.98, 0.21; Cu1, majority 1.00, 0.99 × 4 and minority 1.00 × 2, 0.99, 0.94, 0.20; Co, majority 1.00 × 3, 0.99, 0.98 and minority 1.00, 0.32, 0.18, 0.13, 0.12.", "The electrons with a U may settle in several states, and this is the lowest that a search found in this cell. The orbitals with a U have less symmetry than the starting structure, and the atoms were free to follow."]}, "run_times": {"relaxation_and_ground_state": ["The learned potential PET-OMat, first guess at the structure, which DFT may not use (18 atoms): 10 s on 4 vCPUs (AMD EPYC).", "r²SCAN+U single point (18 atoms, 50 k-points, spin-polarised): 69 s on 4 vCPUs (Intel Xeon).", "r²SCAN+U search for the lowest filling of the orbitals, 5 runs (spin-polarised, light settings): from 2.1 min (36 atoms, 4 k-points) to 17 min (18 atoms, 2×2×2 k-mesh) on 4 vCPUs (Intel Xeon), summing to 32 min.", "r²SCAN+U single point, 5 runs (18 atoms): from 20 s (4×4×4 k-mesh, light settings) to 2.9 min (50 k-points, spin-polarised) on 4 vCPUs (Intel Xeon), summing to 5.8 min.", "r²SCAN+U single point, 27 runs (spin-polarised): from 12 s (18 atoms, 4×4×4 k-mesh, light settings) to 90 s (36 atoms, 32 k-points, light settings) on 16 vCPUs, summing to 18 min.", "r²SCAN+U relaxation, 11 runs (spin-polarised): from 35 s (18 atoms, 144 k-points, 7 steps) to 6.2 min (36 atoms, 32 k-points, 11 steps) on 16 vCPUs, summing to 26 min.", "r²SCAN+U single point with band energies, 2 runs (36 atoms, 75 k-points, spin-polarised): 3.5 min (bands at 14 k-points) and 5.2 min (bands at 134 k-points) on 16 vCPUs (Intel Xeon).", "Together these used 17 vCPU-hours."]}}